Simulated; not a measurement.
{"formula": "CuCl2", "space_group": "C2/m", "property": "magnetic ground state among collinear orders", "method": {"name": "r²SCAN+rVV10", "program": "dft", "known_error": "On insulators without a U in our tests, it told rightly whether a magnet has a net moment or is an antiferromagnet in 124 of 135, missed measured ordered moments by 0.4 μB on average, and gave an order to 9 of 22 that really have none. Its competing phases and elements may have used one too. Put on one zero, their energies agreed within 0.13 meV per atom in nine of ten, but about one magnetic run in fifty ended in another state."}, "notes": ["The moments are spins alone, and a site's is that within a sphere whose radius is about 0.4 of its atom's shortest bond.", "Without a U, the gap in r²SCAN+rVV10 of a compound with moments on an open d shell can be several times too narrow."], "caution": "Some of these results are doubtful; see the notes after them.", "structure": {"cell": {"a": 6.756, "b": 3.289, "c": 6.544, "beta": 118.97}, "sites": [["Cu", "2a", 0, 0, 0], ["Cl", "4i", 0.2715, 0, 0.7626]], "relaxed_in": "r²SCAN+rVV10", "starting_structure": "a measured one from the Crystallography Open Database"}, "values": {"magnetic_order": "antiferromagnetic", "kind_of_order_is_decided_in_this_method": true, "net_moment_μB_per_formula_unit": 0.0, "site_moments_μB": {"Cu": [0.57, -0.57], "Cl": [0.16, -0.16, 0.0]}, "list_of_orders": [{"order": "the ground state's order (spins opposed in half of the Cu–Cu pairs at 3.30 Å, 3/4 at 3.75 Å and 1/4 at 5.96 Å)", "energy_meV_per_magnetic_atom": -10.6}, {"order": "spins opposed in half of the Cu–Cu pairs at 3.30 Å, 1/4 at 3.75 Å and 1/4 at 5.96 Å", "energy_meV_per_magnetic_atom": -10.4}, {"order": "spins opposed in half of the Cu–Cu pairs at 3.30 Å, 1/4 at 3.75 Å and 3/4 at 5.96 Å", "energy_meV_per_magnetic_atom": -10.2}, {"order": "spins opposed in none of the Cu–Cu pairs at 3.30 Å, all at 3.75 Å and none at 5.96 Å", "energy_meV_per_magnetic_atom": -4.6}, {"order": "parallel spins", "energy_meV_per_magnetic_atom": 0}, {"order": "spins opposed in all of the Cu–Cu pairs at 3.30 Å, half at 3.75 Å and half at 5.96 Å", "energy_meV_per_magnetic_atom": 13.0}]}, "measured": ["The measured magnetic order is antiferromagnetic, a spin spiral along the 3.3 Å axis, at 2 K, by neutron diffraction, on a powder (Banks et al., arXiv:0904.2929, 2009).", "The measured ordered moment of its Cu atoms is 0.5 μB, at 2 K, by neutron diffraction, on a powder (Banks et al., arXiv:0904.2929, 2009).", "A real order can be non-collinear, or repeat over a longer distance than any of the few arrangements that are calculated.", "An ordered moment that is measured by neutrons includes the orbital part, and in an antiferromagnet is lowered by zero-point fluctuations of the spins, while a calculated one is the spin within a sphere."], "ground_state": {"method": "r²SCAN+rVV10", "program": "dft", "energy_above_hull_meV_per_atom": 0}, "notes_on_the_results": {"notes": ["By their coarse meshes of k-points, the list's energies can be several meV off.", "Learned potentials relaxed some other structures of this formula and put them higher, and DFT didn't calculate them, so one may still be lower.", "Spins are opposed in half of the Cu–Cu pairs at 3.29 Å and in 3/4 at 3.76 Å.", "This is the lowest state found from ten collinear starts. The list's distances and energies, per Cu, are from rougher runs with fewer k-points, on the structure relaxed from parallel spins. With the two compared states relaxed and with the full k-points, this state lies 11.3 meV per Cu below parallel spins. The list leaves out further states, from −4.5 up.", "By our own fit to the orders' energies, the couplings compete. So a non-collinear order, which this search leaves out, is likely to be lower."]}}